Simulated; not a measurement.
{"material": "amorphous In₅₈Sn₂₈Mg₁₄ oxide", "family": "amorphous oxide semiconductors", "design": {"base": "In", "second": "Mg", "second_percent": 14, "third": "Sn", "third_percent": 28, "fourth": null, "fourth_percent": 0}, "nominal_atomic_percent": {"In": 22.57, "Mg": 5.45, "O": 61.09, "Sn": 10.89}, "method": "One cell of this glass, which learned potentials quenched from the melt and DFT then relaxed. One cell's values scatter about the glass's. Springs kept the hot anions from pairing. So fast a quench leaves more disorder than a real glass has, and the composition may really crystallise or unmix. VASP then calculated the cells in r²SCAN+rVV10 at one k-point, without spin. A cell counts as relaxed if no force is over 0.15 eV/Å. A learned potential proposes how the ions follow a strain or a field, and directions in which it slides are pinned. That can leave one cell's modulus a fifth too high. The moduli are Voigt's averages, an upper bound. Neighbours are counted within 1.32 times the cation's usual distance to its three nearest anions, and their means are over the cations. The mean bond length averages each kind of bond's median. The formation energy is from the elements' crystals and molecules, whose runs had their own cutoff and k-meshes, with no correction. The electrons' responses are plain r²SCAN's. The spectrum is of independent electrons on a finer mesh, with the empty bands raised by HSE06's shift. Tauc's line is fitted where α is 30,000 to 200,000 per cm, and no gap is given where it ends well below the cells' lowest transitions. The index is at 633 nm, from ε∞ in a finite field, with that spectrum's dispersion.", "check_against_measurements": {"summary": "Against measurements on dense films and bulk glasses of oxides and oxynitrides, this method's mean error, and its root-mean-square error in a change, were: density 1% low and 5% (45 cases); Young's modulus 18% low and 21% (29 cases); index 1% high and 3% (34 cases); dielectric constant κ 3% low and 37% (76 cases); Tauc gap 13% low and 23% (31 cases, and 1 with no value). Over amorphous materials of all sorts, they were 1% high and 2% for 50 bond lengths, and 1% high and 13% for 53 coordination numbers. No formation energy or thermal conductivity was compared.", "properties": {"density": {"bar": "met", "least_change_taken_as_resolved": "12%"}, "Young's modulus": {"bar": "missed, with an error in a change of 21% (23% among films), against a bar of 11% and 64% for predicting no change", "least_change_taken_as_resolved": "26%"}, "refractive index": {"bar": "missed, with an error in a change of 4.1% among films, against a bar of 3.5% and 19% for predicting no change", "least_change_taken_as_resolved": "7%"}, "dielectric constant κ": {"bar": "missed, with an error in a change of 37% (45% among films), against a bar of 15% and 90% for predicting no change", "least_change_taken_as_resolved": "57%"}, "mean bond length": {"bar": "missed, with an error in a change of 2.7% among films, against a bar of 2% and 22% for predicting no change", "least_change_taken_as_resolved": "4%"}, "mean coordination number": {"bar": "missed, with an error in a change of 13% (15% among films), against a bar of 10% and 69% for predicting no change", "least_change_taken_as_resolved": "17%"}}}, "atoms_in_the_cell": {"In": 24, "Mg": 5, "O": 63, "Sn": 11}, "density_g_per_cm3": 6.412, "youngs_modulus_gpa": 103.544, "mean_coordination": 5.575, "mean_bond_length_angstrom": 2.118, "formation_energy_ev_per_atom": -1.883, "bulk_modulus_gpa": 111.489, "shear_modulus_gpa": 38.486, "failures": [], "structure_from_the_learned_potential": {"cubic_cell_side_angstrom": 11.046, "positions_angstrom": {"In": [[4.546, 3.23, 3.086], [5.646, 7.813, 10.719], [1.349, 0.761, 9.326], [7.969, 1.733, 2.68], [4.723, 4.18, 5.985], [4.502, 6.595, 3.0], [5.557, 1.698, 0.649], [7.156, 10.683, 10.07], [1.357, 4.204, 8.399], [2.077, 1.86, 6.18], [0.061, 1.937, 3.671], [6.946, 6.7, 5.634], [10.017, 8.035, 3.733], [10.722, 6.481, 6.727], [0.044, 10.055, 6.001], [1.144, 7.484, 1.27], [7.381, 2.565, 8.483], [7.078, 4.62, 0.658], [8.581, 7.671, 0.746], [10.512, 9.253, 9.49], [4.214, 2.445, 8.743], [3.554, 10.354, 1.011], [2.964, 7.169, 6.521], [4.704, 10.242, 7.895]], "Mg": [[7.797, 8.096, 8.364], [5.776, 5.607, 8.311], [10.004, 1.354, 7.338], [6.427, 9.116, 2.964], [0.09, 10.474, 1.796]], "O": [[7.642, 1.047, 0.571], [3.776, 4.887, 4.095], [5.608, 10.604, 5.987], [4.481, 6.234, 9.619], [6.62, 4.647, 5.035], [5.339, 3.469, 10.611], [4.846, 2.339, 4.944], [10.11, 6.011, 10.983], [5.89, 7.545, 4.032], [3.188, 0.732, 7.969], [7.558, 6.077, 7.75], [5.208, 5.763, 1.218], [5.326, 10.803, 0.128], [1.386, 1.071, 2.296], [10.424, 4.814, 7.985], [2.739, 3.579, 9.872], [7.288, 8.488, 6.554], [5.936, 1.034, 8.831], [9.195, 2.953, 3.928], [2.873, 0.365, 4.812], [1.096, 8.429, 10.387], [2.774, 1.003, 10.892], [10.903, 10.986, 10.824], [0.741, 2.225, 7.935], [10.996, 6.218, 2.924], [2.194, 6.071, 0.052], [0.265, 9.881, 3.839], [8.95, 3.278, 1.128], [6.826, 0.209, 3.751], [1.467, 3.263, 4.57], [5.69, 3.689, 7.839], [10.284, 8.512, 1.648], [3.052, 3.489, 7.113], [0.282, 10.496, 8.048], [8.559, 9.135, 10.09], [8.198, 9.025, 3.868], [9.045, 10.884, 6.438], [4.387, 1.219, 2.382], [1.419, 5.964, 5.588], [8.04, 4.015, 9.826], [3.39, 8.597, 8.094], [9.812, 0.919, 2.143], [9.127, 5.857, 5.33], [10.299, 8.202, 5.757], [6.411, 3.109, 2.13], [7.377, 6.544, 10.348], [0.283, 2.597, 10.648], [9.764, 7.458, 8.463], [1.894, 9.456, 1.885], [4.313, 9.716, 3.183], [0.647, 3.872, 2.157], [3.737, 8.44, 0.067], [1.816, 6.329, 8.167], [8.613, 2.722, 6.831], [6.122, 9.099, 9.023], [8.877, 1.184, 9.217], [3.222, 3.681, 1.531], [2.157, 8.828, 5.596], [2.455, 6.827, 2.889], [6.778, 8.579, 1.197], [0.201, 1.08, 5.596], [4.835, 6.219, 6.605], [8.279, 5.847, 1.971]], "Sn": [[8.458, 4.02, 5.409], [1.609, 5.116, 3.789], [9.619, 1.581, 0.058], [3.819, 4.872, 11.034], [10.025, 4.892, 1.636], [9.028, 5.646, 9.212], [2.304, 9.686, 3.855], [2.679, 7.489, 9.623], [4.825, 0.429, 4.29], [7.587, 10.094, 5.471], [1.759, 2.449, 0.935]]}}, "structure_relaxed_by_dft": {"cubic_cell_side_angstrom": 11.036, "positions_angstrom": {"In": [[4.552, 3.243, 3.104], [5.632, 7.769, 10.73], [1.354, 0.759, 9.302], [7.977, 1.744, 2.673], [4.715, 4.176, 5.998], [4.482, 6.622, 2.996], [5.547, 1.7, 0.666], [7.12, 10.629, 10.118], [1.35, 4.199, 8.407], [2.092, 1.863, 6.172], [0.082, 1.924, 3.659], [6.925, 6.704, 5.633], [10.001, 8.014, 3.744], [10.726, 6.482, 6.737], [0.048, 10.06, 5.986], [1.121, 7.464, 1.252], [7.375, 2.539, 8.474], [7.068, 4.612, 0.65], [8.581, 7.657, 0.742], [10.505, 9.25, 9.471], [4.205, 2.435, 8.752], [3.518, 10.346, 0.996], [2.976, 7.15, 6.511], [4.712, 10.229, 7.898]], "Mg": [[7.795, 8.091, 8.356], [5.787, 5.588, 8.316], [9.996, 1.38, 7.313], [6.433, 9.123, 2.945], [0.084, 10.461, 1.784]], "O": [[7.636, 1.042, 0.565], [3.782, 4.911, 4.101], [5.595, 10.6, 5.983], [4.468, 6.21, 9.602], [6.61, 4.638, 5.029], [5.329, 3.466, 10.611], [4.8, 2.331, 4.965], [10.106, 5.982, 10.994], [5.881, 7.56, 4.028], [3.191, 0.73, 7.957], [7.562, 6.073, 7.745], [5.202, 5.792, 1.21], [5.302, 10.796, 0.152], [1.402, 1.06, 2.268], [10.414, 4.791, 7.976], [2.724, 3.569, 9.888], [7.277, 8.494, 6.552], [5.93, 1.003, 8.833], [9.221, 3.012, 3.885], [2.857, 0.344, 4.813], [1.101, 8.435, 10.372], [2.785, 1.013, 10.864], [10.892, 10.976, 10.807], [0.745, 2.225, 7.922], [10.97, 6.2, 2.947], [2.181, 6.063, 0.042], [0.257, 9.881, 3.829], [8.937, 3.27, 1.111], [6.822, 0.228, 3.751], [1.499, 3.249, 4.55], [5.686, 3.672, 7.845], [10.271, 8.504, 1.647], [3.043, 3.503, 7.126], [0.31, 10.468, 8.029], [8.556, 9.122, 10.076], [8.189, 9.019, 3.871], [9.039, 10.874, 6.442], [4.376, 1.237, 2.396], [1.418, 5.945, 5.584], [8.024, 4.0, 9.809], [3.393, 8.588, 8.079], [9.815, 0.923, 2.137], [9.125, 5.873, 5.323], [10.306, 8.201, 5.764], [6.41, 3.119, 2.14], [7.372, 6.517, 10.35], [0.283, 2.605, 10.635], [9.766, 7.439, 8.474], [1.875, 9.432, 1.871], [4.306, 9.708, 3.164], [0.657, 3.872, 2.145], [3.729, 8.433, 0.061], [1.802, 6.324, 8.159], [8.578, 2.709, 6.792], [6.109, 9.062, 9.03], [8.898, 1.201, 9.188], [3.227, 3.693, 1.547], [2.168, 8.783, 5.561], [2.436, 6.816, 2.866], [6.79, 8.611, 1.166], [0.197, 1.097, 5.59], [4.849, 6.215, 6.611], [8.256, 5.837, 1.984]], "Sn": [[8.458, 4.033, 5.389], [1.617, 5.11, 3.784], [9.613, 1.582, 0.04], [3.811, 4.873, 11.032], [10.003, 4.872, 1.667], [9.027, 5.627, 9.207], [2.295, 9.671, 3.837], [2.674, 7.484, 9.606], [4.809, 0.428, 4.285], [7.573, 10.098, 5.468], [1.768, 2.46, 0.921]]}}, "run_times": ["melt and quench on the learned potential PET-MAD-S 1.6 (with VASP's single points, to correct its pressure), 6 runs (98 to 103 atoms): 1,943 to 4,626 s each on 16 vCPUs (AMD EPYC, Intel Xeon).", "r²SCAN+rVV10 relaxation in VASP, 6 runs (98 to 103 atoms): 381 to 3,278 s each on 16 vCPUs (AMD EPYC, Intel Xeon).", "r²SCAN response to a field in VASP, 4 runs (98 to 103 atoms): 933 to 3,271 s each on 16 vCPUs (AMD EPYC, Intel Xeon).", "r²SCAN+rVV10 force constants in VASP, 4 runs (98 to 103 atoms): 838 to 1,287 s each on 16 vCPUs (AMD EPYC, Intel Xeon).", "r²SCAN+rVV10 elastic constants in VASP, 6 runs (98 to 103 atoms): 1,113 to 3,217 s each on 16 vCPUs (AMD EPYC, Intel Xeon).", "HSE06 levels in VASP, 4 runs (98 to 103 atoms): 233 to 321 s each on 16 vCPUs (AMD EPYC, Intel Xeon).", "r²SCAN optical spectrum in VASP, 4 runs (98 to 103 atoms): 1,582 to 2,901 s each on 16 vCPUs (AMD EPYC)."]}